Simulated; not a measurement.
{"formula": "La3As2O7Br", "space_group": "P4_2/mnm", "property": "band gap under pressure", "method": {"name": "r²SCAN, from cells of slightly less and more volume with the shape and atoms relaxed, at 0 K", "program": "dft", "known_error": "In our tests of r²SCAN on nine mostly stiff crystals without moments, the gap's dE/d ln V was on average 1.0 eV from the measured one and its dE/dP 7 meV per GPa, though a soft crystal's error per GPa can be many times that."}, "notes": ["The remaining notes are on the crystal's structure and ground state.", "The gap in r²SCAN is typically 20 to 30% too narrow, by our tests."], "caution": "Some of these results are doubtful; see the notes after them.", "structure": {"cell": {"a": 13.087, "c": 5.601}, "sites": [["La", "4f", 0.239, 0.239, 0], ["La", "8i", 0.0459, 0.6375, 0], ["As", "8i", 0.2867, 0.5288, 0], ["O", "4d", 0, 0.5, 0.25], ["O", "8i", 0.207, 0.4205, 0], ["O", "16k", 0.0931, 0.2806, 0.2645], ["Br", "4g", 0.1467, 0.8533, 0]], "relaxed_in": "r²SCAN", "starting_structure": "a calculated one from the Materials Project"}, "values": {"gap_slope_with_pressure_meV_per_GPa": null, "gap_slope_with_log_volume_eV": null, "least_direct_gap_slope_with_log_volume_eV": null, "hydrostatic_bulk_modulus_GPa": 61.9}, "ground_state": {"method": "r²SCAN", "program": "dft", "energy_above_hull_meV_per_atom": 0, "band_gap_eV": 3.5, "magnetic_order": "none"}, "notes_on_the_results": {"notes": ["With 2% less and more volume (steps of 0.02 in ln V), and the shape and atoms relaxed, the pressure changes by +1.29 and −1.19 GPa, which is a bulk modulus of 61.9 GPa. Each 1% of volume changes a by 0.39% and c by 0.22%.", "The r²SCAN gap changes by −35 meV when squeezed and by +24 meV when stretched. Those make no single slope. The squeezed side alone gives a dE/d ln V of 1.76 eV and the stretched side 1.18, and neither counts as a result.", "The least direct gap changes by −35 meV when squeezed and by +24 meV when stretched. Those make no single slope. The squeezed side alone gives a dE/d ln V of 1.76 eV and the stretched side 1.18, and neither counts as a result.", "Its elastic constants didn't settle whether the structure is mechanically stable, and these results are for it with its symmetry kept."]}, "run_times": {"this_property": ["r²SCAN relaxation in a fixed cell, 5 runs (52 atoms, 63 k-points): from 63 s (3 steps) to 94 s (5 steps) on 16 vCPUs (Intel Xeon), summing to 6.8 min.", "r²SCAN single point with band energies, 3 runs (52 atoms, 12 k-points, bands at 12 k-points): 19 to 25 s each on 16 vCPUs (Intel Xeon), summing to 68 s.", "Together these used 2.1 vCPU-hours."]}}